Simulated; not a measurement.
{"formula": "MnFe2O4", "space_group": "Fd-3m", "property": "the gap and the moments in a hybrid functional", "method": {"name": "a hybrid functional, starting from the crystal as relaxed in r²SCAN+U (U = 1.7 eV on Mn and 2.5 eV on Fe)", "program": "dft", "settings": {"hybrid": "B3LYP"}, "run_in": "B3LYP", "as_run": ["The DFT code calculated the crystal as relaxed in r²SCAN+U, with no atom moved and in its magnetic order, in B3LYP, which has 20% exact exchange at every range, with parameters fitted to molecules."], "in_general": "Bands and any moments are made self-consistent in the hybrid from the ground state's magnetic order, with atoms held and without spin–orbit coupling. The less a crystal screens, the more exact exchange it needs. In our tests against 125 nonmagnetic solids' measured gaps, HSE06 was mostly nearer where PBE0 gave under 5 eV, which averaged 0.5 too wide. PBE0 was nearer above. Beyond 6.5 eV both fell short. The DFT code gives the levels and the moments, and our own scripts find the band edges among them.", "caveats": ["It is calculated as a normal spinel, with all the Mn on the tetrahedral sites. Real samples are partly inverted."]}, "notes": ["The DFT code calculated the crystal as relaxed in r²SCAN+U, with no atom moved and in its magnetic order, in B3LYP, which has 20% exact exchange at every range, with parameters fitted to molecules."], "structure": {"origin_choice": 2, "cell": {"a": 8.532}, "sites": [["Mn", "8a", 0.125, 0.125, 0.125], ["Fe", "16d", 0.5, 0.5, 0.5], ["O", "32e", 0.2613, 0.2613, 0.2613]], "relaxed_in": "r²SCAN+U (U = 1.7 eV on Mn and 2.5 eV on Fe)", "starting_structure": "a measured one from the Crystallography Open Database"}, "values": {"band_gap_by_B3LYP_in_eV": 1.59}, "notes_on_the_results": {"notes": ["Band gap (B3LYP): 1.59 eV, direct, at Γ. Both edges belong to the minority spin. r²SCAN+U's own gap is 1.03 eV, and direct.", "Moments in B3LYP: Mn 3.91 (3.93 before), Fe 3.96 (3.99 before), O 0.27 (0.26 before) μB, with a net moment of 5.00 μB per formula unit."]}, "run_times": {"this_calculation": ["B3LYP single point (14 atoms, 4×4×4 k-mesh, spin-polarised): 1.7 min on 16 vCPUs (Intel Xeon)."]}}